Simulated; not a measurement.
{"formula": "CaAl2Te4", "space_group": "P4/nbm", "property": "self-trapping of a carrier as a small polaron", "of": {"carrier": "hole"}, "method": {"name": "r²SCAN+rVV10 supercell at one k-point, searched from several distortions in PBEsol, with the carrier's self-interaction avoided by taking its energy from an orbital of the distorted, neutral cell and its forces from a run with a twentieth of it", "program": "VASP 6.6.1, with our DFT code for the permittivities", "known_error": "In 34 cases in oxides and halides, of which only three were free holes, it agreed with measurement on whether a carrier traps itself."}, "notes": ["A starting distortion around a single atom was calculated for Te, and for no other element.", "The values leave out spin–orbit coupling.", "The remaining notes are on the crystal's structure and ground state.", "The gap in r²SCAN+rVV10 is typically 20 to 30% too narrow, by our tests.", "With spin–orbit coupling a gap in r²SCAN+rVV10 is usually too narrow, so it needn't be nearer the real one than the gap without."], "structure": {"origin_choice": 2, "cell": {"a": 8.08, "c": 6.703}, "sites": [["Ca", "2a", 0.25, 0.25, 0], ["Al", "2c", 0.75, 0.25, 0], ["Al", "2d", 0.75, 0.25, 0.5], ["Te", "8m", 0.0725, 0.9275, 0.2474]], "relaxed_in": "r²SCAN+rVV10", "starting_structure": "a calculated one, made by putting other elements into a structure from the Materials Project or the Crystallography Open Database and relaxing it with the learned potential PET-OMat"}, "values": {"trapping_energy_eV": 0.0}, "ground_state": {"method": "r²SCAN+rVV10", "program": "our DFT code", "energy_above_hull_meV_per_atom": 7, "magnetic_order": "none"}, "notes_on_the_results": {"notes": ["The supercell has 56 atoms, and its images lie 13.2 Å apart. In that cell, at one mean-value k-point, away from Γ, VASP relaxed three starting distortions with PBEsol, in which none bound the hole, and then the likeliest of them with r²SCAN+rVV10. In r²SCAN+rVV10, at that k-point, the undistorted cell's highest filled orbital is 92% on Te and 8% on Ca, counting only what lies within spheres about the atoms.", "No self-trapped hole was found. From the likeliest starting structure it spread too far to count as localised in both functionals, even when the forces that it exerts on the atoms were artificially increased. So the trapping energy is given as 0. A large polaron, wider than the cell, isn't ruled out."]}, "run_times": {"this_property": ["Our DFT code, r²SCAN single point, 2 runs (14 atoms): 10 s (24 k-points) and 15 s (96 k-points) on 4 vCPUs (AMD EPYC).", "Our DFT code, r²SCAN single point with band energies (14 atoms, 24 k-points, bands at 53 k-points): 12 s on 16 vCPUs (AMD EPYC).", "Our DFT code, r²SCAN single point with band energies (14 atoms, 24 k-points, bands at 28 k-points): 20 s on 4 vCPUs (AMD EPYC).", "Our DFT code, r²SCAN DFPT Γ-point phonons, permittivity and Born charges with their ground state (14 atoms, 36 k-points, further k-points of its own for the field's response): 1.8 min on 16 vCPUs (Intel Xeon).", "pydefect, finite-size charge corrections: 2 s on 4 vCPUs (Intel Xeon)."]}}